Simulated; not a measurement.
{"formula": "Cu7PSe6", "space_group": "P2_13", "property": "elastic stiffness", "method": {"name": "r²SCAN, from the stresses under small strains with the atoms relaxed, at 0 K", "program": "dft", "known_error": "In our tests of r²SCAN on semiconductors and insulators without moments, the bulk modulus was typically 6% from the measured one (167 crystals), and the shear modulus 4%, mostly too high (57). The strained cells have tetrahedra with Blöchl's correction."}, "notes": ["The remaining notes are on the crystal's structure and ground state.", "r²SCAN puts Cu's and Ag's filled d levels too high, so such a compound's gap is typically 0.6 to 1.1 eV too narrow, and can close."], "caution": "Some of these results are doubtful; see the notes after them.", "values": {"bulk_modulus_GPa": null, "shear_modulus_GPa": null, "young_modulus_GPa": null, "poisson_ratio": null, "elastically_stable": null, "elastic_constants_GPa": null, "density_g_per_cm3": 6.18}, "structure": {"cell": {"a": 10.069}, "sites": [["Cu", "4a", 0.1, 0.1, 0.1], ["Cu", "12b", 0.0237, 0.3532, 0.3214], ["Cu", "12b", 0.03, 0.774, 0.7493], ["P", "4a", 0.4932, 0.4932, 0.4932], ["Se", "4a", 0.2326, 0.2326, 0.2326], ["Se", "4a", 0.6215, 0.6215, 0.6215], ["Se", "4a", 0.9708, 0.9708, 0.9708], ["Se", "12b", 0.1191, 0.1223, 0.6444]], "relaxed_in": "r²SCAN", "starting_structure": "a calculated one from the Open Quantum Materials Database"}, "ground_state": {"method": "r²SCAN", "program": "dft", "energy_above_hull_meV_per_atom": 79, "magnetic_order": "none"}, "notes_on_the_results": {"notes": ["A strain of about 1% moves atoms by up to 1.08 Å, too far for the stresses to be taken as linear in it, so there are no reliable elastic constants. The crystal is very soft along that motion, or unstable. Atoms of the site Cu1, counting that element's sites in the structure's order, move furthest, one of them roughly along [011], under the strain ε₂ = +1%, ε₅ = −1.5%.", "A linear fit to the stresses all the same gives, in GPa, C₁₁ = 91.0, C₁₂ = 66.2, C₄₄ = 26.8 (atoms relaxed under strains of about 1%). Hill's mean of those gives a bulk modulus of 74.5 GPa and a shear modulus of 19.7 GPa. These numbers may be far off, and don't count as results.", "The remaining notes are on the crystal's structure and ground state.", "Another structure of this formula, a measured one (COD 2102192) in space group Pna2_1, lies 13 meV per atom below the crystal."]}, "run_times": {"this_property": ["r²SCAN relaxation in a fixed cell for the elastic constants, 2 runs (56 atoms, 7×7×7 k-mesh): 16 min (13 steps) and 26 min (15 steps) on 16 vCPUs (Intel Xeon)."]}}